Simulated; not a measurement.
{"formula": "CoAs2", "space_group": "P2_1/c", "property": "surface energy and band edges", "of": {"face": "(0 0 1)", "termination": "As, with As at 0.22 Å and Co at 0.44 Å beneath it as cut"}, "method": {"name": "r²SCAN on a slab, with HSE06 for the band edges that are marked so", "program": "dft", "known_error": "In our tests on ten faces, ionisation energies were on average 0.4 eV off in HSE06 and 0.8 in r²SCAN, and up to 1.1 and 1.7 too low (MgO), and seven faces' affinities 0.3 and 0.4 eV off on average, and up to 0.9 and 1.2; the surface energy is untested."}, "notes": ["The slab has no spin, so any moment that Co would take up at the face is left out.", "The band edges given are the crystal's own.", "The surface stress is rough: in our test on one face of a metal, it went from 0.8 to 1.9 N/m with the mesh and the thickness.", "The cut breaks 11.6 Co–As (2.30 to 2.40 Å) and 2.9 Co–Co (2.79 Å) bonds per nm², for the two new faces together.", "The slab is bare and stoichiometric. A learned potential (PET-OMat) chose its cut and starting positions, from which r²SCAN relaxed it, with its middle held. A reconstruction may have been missed."], "caution": "Some of these results are doubtful; see the notes after them.", "values": {"surface_energy_J_per_m2": 1.13, "ionisation_energy_eV": 5.03, "electron_affinity_eV": 4.79, "ionisation_energy_hse06_eV": 5.12, "electron_affinity_hse06_eV": 4.84, "work_function_eV": 4.98, "gap_at_face_eV": 0.0, "tensile_surface_stress_averaged_over_directions_N_per_m": -0.4, "outer_atoms_move_out_from_slab_middle_A": {"As": -0.29}}, "structure": {"cell": {"a": 5.886, "b": 5.847, "c": 5.937, "beta": 115.78}, "sites": [["Co", "4e", 0.2286, 0.0012, 0.2157], ["As", "4e", 0.1571, 0.1344, 0.8259], ["As", "4e", 0.3459, 0.6324, 0.1335]], "relaxed_in": "r²SCAN", "starting_structure": "a measured one from the Crystallography Open Database", "slab": {"atoms": 36, "thickness_A": 16.0, "surface_cell": {"a": 5.85, "b": 5.89, "gamma": 90.0}}}, "ground_state": {"method": "r²SCAN", "program": "dft", "energy_above_hull_meV_per_atom": 0, "magnetic_order": "none"}, "notes_on_the_results": {"notes": ["The face has states of its own at the Fermi level. Moments or a larger reconstruction could open a gap and lower the energy.", "The band edges in HSE06 rest on its gap for the crystal, of 0.28 eV. If this gap lies between the filled and the empty d levels of Co, HSE06 may overstate it, since in pyrite it sets such levels over 1 eV farther apart than GW does (Zhang and Jiang, 2021, Front. Chem. 9, 747972).", "HSE06 was run on a mesh that is coarse for a slab with no gap, so its band edges are less sure.", "The surface stress isn't converged with thickness: a thinner slab gives 0.2 N/m.", "The remaining notes are on the crystal's structure and ground state.", "In r²SCAN, a gap as narrow as this crystal's is often half the real one, or less."]}, "run_times": {"this_property": ["The learned potential PET-OMat, first guess at the structure, which DFT may not use (12 atoms): 10 s on 4 vCPUs (AMD EPYC).", "The learned potential PET-OMat, screening and relaxations of candidate slabs, 3 runs (at most 128 atoms): from 65 s (1 face) to 3.5 min (14 faces) on 16 vCPUs, summing to 5.7 min.", "r²SCAN relaxation in a fixed cell, 4 runs (24 atoms, cell with vacuum): from 59 s (16 k-points, 6 steps) to 2.1 min (49 k-points, 9 steps) on 4 vCPUs, summing to 5.6 min.", "r²SCAN relaxation in a fixed cell, 4 runs (36 atoms, cell with vacuum): from 53 s (49 k-points, 6 steps) to 1.9 min (49 k-points, 7 steps) on 16 vCPUs (Intel Xeon), summing to 5.5 min.", "r²SCAN single point, 5 runs (24 atoms, cell with vacuum): from 28 s (9 k-points) to 2.1 min (100 k-points) on 4 vCPUs, summing to 5.7 min.", "r²SCAN single point, 5 runs (cell with vacuum): from 21 s (24 atoms, 16 k-points) to 2.0 min (36 atoms, 100 k-points) on 16 vCPUs (Intel Xeon), summing to 6.1 min.", "r²SCAN single point (12 atoms, 1,300 k-points): 4 s on one H100 GPU.", "r²SCAN single point, 4 runs: from 19 s (12 atoms, 150 k-points) to 2.6 min (24 atoms, 100 k-points, cell with vacuum) on 4 vCPUs, summing to 5.6 min.", "HSE06 single point with band energies (12 atoms, 96 k-points, bands at 7 k-points): 51 s on 16 vCPUs (Intel Xeon).", "HSE06 single point with band energies (12 atoms, 96 k-points, bands at 5 k-points): 41 s on 16 vCPUs (AMD EPYC).", "r²SCAN single point with band energies, 2 runs (12 atoms, bands at 1 k-point): 11 s (96 k-points) and 12 s (5×5×5 k-mesh) on 4 vCPUs (Intel Xeon).", "r²SCAN single point with band energies (36 atoms, 25 k-points, bands at 38 k-points, cell with vacuum): 3.0 min on 16 vCPUs (Intel Xeon).", "HSE06 single point, 4 runs (24 atoms, cell with vacuum): from 87 s (9 k-points) to 3.2 min (16 k-points) on 16 vCPUs (Intel Xeon), summing to 9.2 min.", "r²SCAN relaxation in a fixed cell, 2 runs (24 atoms, cell with vacuum): 4 s (16 k-points, 5 steps) and 4 s (49 k-points, 6 steps) on one H100 GPU.", "r²SCAN relaxation in a fixed cell (24 atoms, 16 k-points, cell with vacuum, 5 steps): 55 s on 4 vCPUs (AMD EPYC 9R45).", "Together these used 9.5 vCPU-hours and 12 s of an H100.", "These runs were for 4 cuts of its faces together."]}}